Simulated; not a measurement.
{"formula": "CaFe2F10", "space_group": "Pc", "property": "electric field gradients and quadrupole couplings", "method": {"name": "r²SCAN+U (U = 2.5 eV on Fe)", "program": "dft", "known_error": "In our tests on 74 crystals, none a known magnet or with a U, 83 quadrupole couplings lay typically 10% from the measured ones, but small ones can be far off, and in four salts with nearly degenerate d orbitals Fe's Mössbauer splittings were mostly 1.6 to 3 times too large."}, "notes": ["The gradients are for atoms at rest. Vzz is the tensor's principal value of largest size. A coupling is the size of eQVzz/h, for the isotope's tabulated quadrupole moment Q (Stone, IAEA, INDC(NDS)-0833, 2021). A site's number counts its element's sites in the structure's order.", "The gradients are those of the magnetic state, whose order, uneven filling of the orbitals or slight distortion can give a site a gradient or an asymmetry that the structure's symmetry forbids. Where it makes a site's atoms differ, the largest is given. An NQR line leaves out the hyperfine field of that order, which would split it.", "The remaining notes are on the crystal's structure and ground state.", "In our tests on five chlorides and bromides, the gap in r²SCAN with a U was up to 1.5 eV too narrow. We have tested no fluoride, whose gap may be several eV too narrow.", "r²SCAN+U can choose the wrong magnetic order, or give one to a crystal that really has none."], "caution": "Some of these results are doubtful; see the notes after them.", "values": {"sites": {"Ca": {"Vzz_1e21_V_per_m2": -0.65, "asymmetry": 0.27, "Vzz_axis": "at 31° to its shortest bond (to F)", "isotope": "43Ca", "quadrupole_coupling_size_MHz": 0.645, "highest_NQR_line_MHz": 0.137}, "Fe1": {"Vzz_1e21_V_per_m2": 0.82, "asymmetry": 0.93}, "Fe2": {"Vzz_1e21_V_per_m2": -2.83, "asymmetry": 0.6}, "F1": {"Vzz_1e21_V_per_m2": 15.1, "asymmetry": 0.31}, "F2": {"Vzz_1e21_V_per_m2": 15.3, "asymmetry": 0.23}, "F3": {"Vzz_1e21_V_per_m2": 20.1, "asymmetry": 0.05}, "F4": {"Vzz_1e21_V_per_m2": 10.6, "asymmetry": 0.34}, "F5": {"Vzz_1e21_V_per_m2": 14.3, "asymmetry": 0.12}, "F6": {"Vzz_1e21_V_per_m2": 18.1, "asymmetry": 0.2}, "F7": {"Vzz_1e21_V_per_m2": 13.9, "asymmetry": 0.14}, "F8": {"Vzz_1e21_V_per_m2": 14.7, "asymmetry": 0.17}, "F9": {"Vzz_1e21_V_per_m2": 14.9, "asymmetry": 0.15}, "F10": {"Vzz_1e21_V_per_m2": 15.4, "asymmetry": 0.1}}}, "structure": {"cell": {"a": 5.332, "b": 9.902, "c": 7.626, "beta": 111.4}, "sites": [["Ca", "2a", 0, 0.2354, 0], ["Fe", "2a", 0.3495, 0.0082, 0.3514], ["Fe", "2a", 0.5781, 0.498, 0.6271], ["F", "2a", 0.0707, 0.1236, 0.2931], ["F", "2a", 0.119, 0.1272, 0.7597], ["F", "2a", 0.2952, 0.4019, 0.5893], ["F", "2a", 0.3278, 0.0545, 0.092], ["F", "2a", 0.3734, 0.3537, 0.0296], ["F", "2a", 0.5686, 0.1378, 0.4524], ["F", "2a", 0.5816, 0.4496, 0.3788], ["F", "2a", 0.628, 0.1045, 0.8846], ["F", "2a", 0.7944, 0.3586, 0.7378], ["F", "2a", 0.8687, 0.3984, 0.1611]], "relaxed_in": "r²SCAN+U (U = 2.5 eV on Fe)", "starting_structure": "a calculated one from the Materials Project"}, "ground_state": {"method": "r²SCAN+U", "program": "dft", "energy_above_hull_meV_per_atom": 8, "magnetic_order": "antiferromagnetic"}, "notes_on_the_results": {"notes": ["Where the asymmetry is near 1, Vzz's sign and axis say little.", "The remaining notes are on the crystal's structure and ground state.", "The electrons with a U may settle in several states, and this is the lowest that a search found in this cell."]}, "run_times": {"this_property": ["r²SCAN+U single point with electric field gradients (26 atoms, 108 k-points, spin-polarised): 2.3 min on 16 vCPUs (AMD EPYC)."]}}